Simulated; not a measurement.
{"formula": "CsCl", "space_group": "Pm-3m", "property": "the optical frequencies, with the atoms that move in each", "method": {"name": "lattice dynamics at Γ, starting from the crystal as relaxed in r²SCAN", "program": "our DFT code", "run_in": "r²SCAN", "as_run": ["Our DFT code calculated the vibrations at Γ by perturbation theory in r²SCAN, for the relaxed crystal."], "in_general": "The harmonic frequencies at the zone centre of the primitive cell are calculated in the ground state's own method and magnetic order, for a metal or an insulator. They leave out the longitudinal shift, anharmonicity and the rest of the zone, so they can't show that a crystal is stable. Against 15 or more crystals' measurements, r²SCAN's and HSE06's highest frequency was typically 2 or 3% off, more if soft. Our DFT code gives the force constants, or VASP the forces on displaced atoms, from which our own scripts take them. The scripts impose the crystal's symmetry and the acoustic sum rule, and find the modes."}, "notes": ["Our DFT code calculated the vibrations at Γ by perturbation theory in r²SCAN, for the relaxed crystal."], "values": {"lowest_optical_vibration_at_Γ_in_cm⁻¹": 95, "highest_vibration_at_Γ_without_the_longitudinal_shift_in_cm⁻¹": 95}, "structure": {"cell": {"a": 4.14}, "sites": [["Cs", "1a", 0, 0, 0], ["Cl", "1b", 0.5, 0.5, 0.5]], "relaxed_in": "r²SCAN", "starting_structure": "a measured one from the Crystallography Open Database"}, "notes_on_the_results": {"notes": ["Optical vibrations at Γ in cm⁻¹: 95 (×3). Its kinetic energy is 79% Cl and 21% Cs. In a polar crystal these are the transverse frequencies.", "Each element's frequency in cm⁻¹, if one of its atoms moved in every primitive cell, all in step, with the other atoms held, as a root mean square over sites and directions: Cs 43 and Cl 84. The root mean square of all the frequencies at Γ, with the three acoustic ones as zero, is 67 cm⁻¹."]}, "run_times": {"this_calculation": ["Our DFT code, r²SCAN DFPT Γ-point phonons with their ground state (2 atoms, 128 k-points): 10 s on 4 vCPUs (Intel Xeon)."]}}